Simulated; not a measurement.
{"formula": "Cu2C2N3H2Br2", "space_group": "C2/c", "property": "orbital make-up of the electronic states", "method": {"name": "r²SCAN, with Löwdin's projections of the states", "program": "our DFT code", "known_error": "In our tests on 61 crystals, our DFT code and VASP agreed within 0.05 eV on a centre and 1 point on a share nine times in ten, but another choice of orbitals often changes a share by 10 to 60% of itself, and typically moves a centre by 0.1 eV, or by 0.3 for an early metal's d and 0.7 for a metal's p."}, "notes": ["Our DFT code projects the states on free atoms' orbitals, made orthogonal by Löwdin's method, and our own script averages over energy, so counts and shares are approximate.", "A shell's centre is the mean energy of the middle 80% of its filled states, over all its element's atoms, and its marks are the means around their 10% and 90% points. Its count includes its share of the bonds, so a formally empty shell has one too.", "Energies are from the valence-band top, and states are counted down to −12 eV. A shell may have gaps between its marks, so its centre is a mean and needn't be a level. Weight in a distant band can pull a mark far out, and the centre too.", "The shares of the highest filled and the lowest empty state are means over any states that are degenerate with them. Those within 0.3 eV can differ, since a flatter band nearby can outweigh that state.", "The rest of the states lies in shells that aren't named, such as most elements' outer s, or in no orbital, as between the atoms. Most metals' empty p shells aren't projected on, so their neighbours' counts and shares take in part of that weight.", "These states are calculated without spin–orbit coupling, which would split Br 4p.", "The remaining notes are on the crystal's structure and ground state.", "r²SCAN binds monovalent Cu in halides too weakly against divalent Cu and the metal, by 0.3 to 0.5 eV for each Cu atom in our tests against measurement. So it makes the real CuCl, CuBr and CuI unstable, and halides with less Cu too stable.", "r²SCAN can choose the wrong magnetic order, or give one to a crystal that really has none."], "caution": "Some of these results are doubtful; see the notes after them.", "values": {"filled_shells": {"Cu 3d": {"electrons_per_atom": 9.6, "centre_eV": -1.69, "lower_mark_eV": -3.8, "upper_mark_eV": -0.3}, "C 2p": {"electrons_per_atom": 2.5, "centre_eV": -6.52, "lower_mark_eV": -11.4, "upper_mark_eV": -1.9}, "N 2p": {"electrons_per_atom": 3.6, "centre_eV": -5.96, "lower_mark_eV": -11.2, "upper_mark_eV": -2.3}, "H 1s": {"electrons_per_atom": 0.7, "centre_eV": -7.92, "lower_mark_eV": -11.5, "upper_mark_eV": -6.1}, "Br 4p": {"electrons_per_atom": 5.6, "centre_eV": -2.83, "lower_mark_eV": -4.4, "upper_mark_eV": -0.6}}, "shares_within_0.3_eV_of_the_valence_band_top_percent": {"Cu 3d": 67, "Br 4p": 22, "N 2p": 5, "C 2p": 1, "the rest": 4}, "shares_within_0.3_eV_of_the_conduction_band_bottom_percent": {"Cu 3d": 56, "Br 4p": 27, "N 2p": 9, "C 2p": 1, "the rest": 7}, "shares_of_the_highest_filled_state_percent": {"Cu 3d": 67, "Br 4p": 25, "N 2p": 4, "C 2p": 2, "the rest": 2}, "shares_of_the_lowest_empty_state_percent": {"Cu 3d": 57, "Br 4p": 27, "N 2p": 8, "C 2p": 1, "the rest": 8}}, "structure": {"cell": {"a": 9.761, "b": 12.402, "c": 7.018, "beta": 131.25}, "sites": [["Cu", "4a", 0, 0, 0], ["Cu", "4e", 0, 0.4552, 0.25], ["C", "8f", 0.0062, 0.2321, 0.4062], ["N", "4e", 0, 0.2994, 0.25], ["N", "8f", 0.0038, 0.1299, 0.3506], ["H", "8f", 0.012, 0.2578, 0.5578], ["Br", "8f", 0.2391, 0.4246, 0.0484]], "relaxed_in": "r²SCAN", "starting_structure": "a measured one from the Crystallography Open Database"}, "ground_state": {"method": "r²SCAN", "program": "our DFT code", "energy_above_hull_meV_per_atom": 151, "magnetic_order": "antiferromagnetic"}, "notes_on_the_results": {"notes": ["What a shell has below the lowest energy that is counted, as in the 2s bands of N, O and F, is left out, so its count can be short. That limit may run through a band here, so the marks and centres of C 2p, N 2p and H 1s may depend on it.", "The remaining notes are on the crystal's structure and ground state.", "Without a U, the gap in r²SCAN of a compound with moments on an open d shell can be several times too narrow."]}, "run_times": {"this_property": ["Our DFT code, r²SCAN single point with density of states (44 atoms, 60 k-points, 360-point k-mesh for the density of states, spin-polarised): 3.9 min on 16 vCPUs (AMD EPYC)."]}}